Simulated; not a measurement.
{"material": "CuAu(101) on Bi₂O₃(010) (bismite structure)", "family": "metal films on oxides and halides", "design": {"metal": "CuAu(101)", "substrate": "Bi2O3(010)"}, "interface": "CuAu(101) on Bi₂O₃(010) (bismite structure)", "metal_structure": "L1₀", "model": "A clean film on a clean face, at 0 K. It is strained to a common cell with at least six of its atoms to a layer, and never to a smaller one or a multiple of that, even where the two lattices match, so it usually meets the face at many different sites. The work of adhesion is the work to part them, or twice the metal's surface energy if that is less. The contact angle follows from it by the Young–Dupré equation.", "method": "r²SCAN+rVV10 with PAW at 450 eV, in the DFT code. The learned potential PET-MAD searched for the face's reconstruction and the film's placing, and DFT relaxed the lowest that it found, with the ceramic's lower half held and the film's outer layers rigid. There is no dipole correction. Each material's crystal and surface energy, and an insulator's band edges, were calculated once beforehand, and aren't among this design's timed runs.", "check_against_measurements": {"summary": "The work of adhesion was compared with published wetting, mostly read at second hand (Harding 1970, Ogino 1973, Li 1992, Gladkikh 2015, and others). Nearly all is of liquid drops, whose works were divided by 0.78, the median ratio of the liquids' measured tensions to the calculated surface energies. On 46 pairs, changes were 0.73 J/m² off, against 0.84 for predicting none, but changes of substrate alone were no better than predicting none, and Fe, Co and Ni on silica came out about 1 J/m² too low. So the least change is supported only for a change of metal. A single contact angle, fitted to all pairs, does better, at 0.60. Pairs that reacted in the laboratory were left out, though some are allowed here, such as Ti on MgO. The angle was not scored, and the height and the barrier are unchecked. Three pairs that were found later, on Y₂O₃ and BaTiO₃, were missed by 0.4 to 0.6 J/m², and leave those figures nearly as they are. Only 16 of the listed crystals were compared, so the rest are unchecked, as are films of Sb, Bi and compounds.", "properties": {"work of adhesion": {"bar": "missed, with an error in a change of 0.73 J/m² where at most 0.45 was allowed, and 73% of signs right where 80% were needed", "least_change_taken_as_resolved": "0.8 J/m²"}}, "failed": {"a work of adhesion's change between two substrates": "an error in a change of 0.68 J/m², against a bar of 0.45 and 0.60 for predicting no change"}}, "warnings": ["There is no spin–orbit coupling, which weakens the bonds of metallic bismuth, and lowers the conduction edge of a compound of lead or bismuth.", "The film is perfectly ordered, and none of its elements is let gather at a face. Its contact angle is only formal."], "work_of_adhesion_J_per_m2": 0.68, "work_to_part_J_per_m2": 0.68, "work_to_part_before_sides_relax_J_per_m2": 0.93, "work_to_part_by_PET_MAD_J_per_m2": 0.41, "given_back_as_sides_relax_J_per_m2": {"film": 0.12, "ceramic": 0.13}, "contact_angle_degrees": 121, "metal_surface_energy_J_per_m2": 1.41, "ceramic_surface_energy_mean_of_both_faces_J_per_m2": 0.48, "first_layer_above_highest_ceramic_atom_angstrom": 2.08, "first_layer_to_nearest_ceramic_atom": {"Au–O": {"least_angstrom": 2.91, "mean_angstrom": 3.42, "film_atoms": 6, "film_atoms_near_the_least": 2, "near_means_within_angstrom": 0.35}, "Au–Bi": {"least_angstrom": 2.87, "mean_angstrom": 3.5, "film_atoms": 6, "film_atoms_near_the_least": 1, "near_means_within_angstrom": 0.35}, "Cu–O": {"least_angstrom": 1.98, "mean_angstrom": 3.28, "film_atoms": 6, "film_atoms_near_the_least": 2, "near_means_within_angstrom": 0.35}, "Cu–Bi": {"least_angstrom": 2.68, "mean_angstrom": 3.3, "film_atoms": 6, "film_atoms_near_the_least": 1, "near_means_within_angstrom": 0.35}}, "in_the_top_angstrom_of_a_cell_of_the_bare_face": "1 O and 1 Bi", "area_angstrom2": 80.5, "film_principal_strains": [0.0297, 0.0094], "angle_as_laid_between_film_shortest_in_plane_bond_and_face_shortest_repeat_degrees": 57.1, "k_mesh": [4, 2, 1], "electron_barrier_with_HSE06_edges_eV": 1.34, "ceramic_HSE06_gap_on_its_mesh_eV": 3.32, "barrier_range_over_the_middle_atoms_eV": 0.1, "barrier_definition": "The bulk's HSE06 conduction edge, lined up on the electrostatic potential at the slab's middle atoms, less the slab's r²SCAN+rVV10 Fermi level. The range is the span of those atoms' line-ups. That span is between single sites of a thin, relaxed slab, and isn't the mean's error. In 173 test designs the innermost atoms alone moved the mean by at most about 0.25 eV.", "bulk_HSE06_and_r2SCAN_edges_seconds_on_16_CPUs": 382, "crystals": ["Bi₂O₃ is indexed in P21/c, with a = 5.855 Å, b = 8.078 Å, c = 7.450 Å, β = 112.7°, as DFT relaxed it. It started from the Crystallography Open Database's entry 1526458, which PET-MAD relaxed first.", "CuAu is indexed in P4/mmm, with a = 2.845 Å, c = 3.533 Å, as DFT relaxed it. It started from the Crystallography Open Database's entry 9004223, which PET-MAD relaxed first."], "structure_relaxed_by_PET_MAD": {"cell_angstrom": [[-2.259, 5.402, 0.0], [-12.641, -5.402, 0.0], [0.0, 0.0, 35.259]], "elements": ["O", "O", "Bi", "Bi", "O", "O", "Bi", "Bi", "O", "O", "O", "O", "Bi", "Bi", "O", "O", "Bi", "Bi", "O", "O", "O", "O", "Bi", "Bi", "O", "O", "Bi", "Bi", "O", "O", "O", "O", "Bi", "Bi", "O", "O", "Bi", "Bi", "O", "O", "O", "O", "Bi", "Bi", "O", "O", "Bi", "Bi", "O", "O", "O", "O", "Bi", "Bi", "O", "O", "Bi", "Bi", "O", "O", "O", "O", "Bi", "Bi", "O", "O", "Bi", "Bi", "O", "O", "O", "O", "Bi", "Bi", "O", "O", "Bi", "Bi", "O", "O", "Cu", "Cu", "Cu", "Cu", "Cu", "Cu", "Au", "Au", "Au", "Au", "Au", "Au", "Cu", "Cu", "Cu", "Cu", "Cu", "Cu", "Au", "Au", "Au", "Au", "Au", "Au", "Cu", "Cu", "Cu", "Cu", "Cu", "Cu", "Au", "Au", "Au", "Au", "Au", "Au", "Cu", "Cu", "Cu", "Cu", "Cu", "Cu", "Au", "Au", "Au", "Au", "Au", "Au"], "positions_angstrom": [[-3.211, 4.052, 5.5], [-8.402, -1.35, 5.5], [-2.568, -0.028, 5.571], [-10.019, -0.028, 5.571], [-1.508, 1.498, 6.56], [-8.958, 1.498, 6.56], [-6.741, 2.473, 6.684], [-11.932, -2.929, 6.684], [-4.314, 1.366, 6.834], [-9.505, -4.035, 6.834], [-3.136, -1.137, 7.316], [-10.586, -1.137, 7.316], [-2.823, 3.065, 7.325], [-8.014, -2.336, 7.325], [-5.839, -1.447, 7.411], [-13.289, -1.447, 7.411], [-4.737, 0.155, 8.508], [-12.188, 0.155, 8.508], [-6.564, 1.534, 8.543], [-11.755, -3.868, 8.543], [-2.799, 1.45, 9.518], [-10.25, 1.45, 9.518], [-1.083, 0.109, 9.622], [-8.533, 0.109, 9.622], [-4.46, 3.967, 10.712], [-9.65, -1.435, 10.712], [-6.643, 2.938, 10.757], [-11.834, -2.463, 10.757], [-6.852, -1.268, 10.879], [-14.303, -1.268, 10.879], [-0.595, 1.24, 11.366], [-8.046, 1.24, 11.366], [-3.114, 2.457, 11.454], [-8.305, -2.944, 11.454], [-5.283, 1.427, 11.466], [-10.474, -3.975, 11.466], [-6.388, -0.121, 12.61], [-13.838, -0.121, 12.61], [-4.65, -1.495, 12.72], [-12.1, -1.495, 12.72], [-3.212, 3.916, 13.665], [-8.382, -1.492, 13.596], [-2.698, -0.109, 13.76], [-10.137, -0.138, 13.702], [-1.585, 1.44, 14.875], [-9.008, 1.422, 14.837], [-6.85, 2.481, 14.91], [-12.064, -2.946, 14.883], [-4.359, 1.265, 15.035], [-11.813, 1.245, 14.958], [-3.158, -1.243, 15.498], [-10.612, -1.266, 15.44], [-2.918, 2.968, 15.592], [-8.119, -2.478, 15.541], [-5.957, -1.408, 15.63], [-13.422, -1.422, 15.595], [-4.845, 0.122, 16.761], [-12.3, 0.13, 16.702], [-6.557, 1.551, 16.91], [-11.762, -3.894, 16.85], [-2.867, 1.418, 17.984], [-10.295, 1.44, 17.727], [-1.097, 0.076, 17.984], [-8.508, 0.086, 17.701], [-4.426, 3.915, 19.135], [-9.584, -1.52, 18.798], [-6.647, 2.969, 19.138], [-11.72, -2.374, 18.979], [-6.877, -1.206, 18.936], [-14.312, -1.309, 19.159], [-0.501, 1.279, 19.622], [-8.101, 1.252, 19.44], [-3.068, 2.415, 19.849], [-8.232, -3.003, 19.615], [-5.318, 1.407, 19.88], [-10.356, -3.972, 19.577], [-6.595, -0.068, 20.738], [-13.688, 0.001, 20.738], [-5.199, -1.788, 21.109], [-11.916, -1.371, 20.922], [-7.248, 0.316, 23.28], [-2.918, 2.054, 23.166], [-11.35, -1.558, 22.808], [-5.868, -2.492, 22.907], [-1.818, -0.593, 23.224], [-10.248, -4.148, 23.22], [-8.657, -1.959, 23.095], [-4.392, -0.105, 23.195], [-12.917, -3.762, 23.191], [-9.85, 0.765, 23.114], [-5.48, 2.567, 23.172], [-14.092, -1.144, 23.326], [-8.971, -0.475, 25.313], [-4.814, 1.285, 25.364], [-13.184, -2.324, 25.414], [-7.885, -3.198, 25.327], [-3.649, -1.397, 25.362], [-12.053, -4.958, 25.383], [-6.313, -0.978, 25.32], [-2.096, 0.856, 25.399], [-10.532, -2.675, 25.315], [-7.471, 1.807, 25.341], [-3.246, 3.542, 25.402], [-11.656, -0.071, 25.298], [-6.542, 0.552, 27.543], [-2.328, 2.352, 27.543], [-10.755, -1.249, 27.543], [-5.412, -2.149, 27.543], [-1.198, -0.349, 27.543], [-9.626, -3.95, 27.543], [-8.084, -1.699, 27.543], [-3.87, 0.101, 27.543], [-12.297, -3.5, 27.543], [-9.213, 1.002, 27.543], [-4.999, 2.802, 27.543], [-13.427, -0.799, 27.543], [-8.199, -0.157, 29.759], [-3.986, 1.644, 29.759], [-12.413, -1.957, 29.759], [-7.07, -2.858, 29.759], [-2.856, -1.057, 29.759], [-11.283, -4.658, 29.759], [-5.528, -0.607, 29.759], [-1.314, 1.194, 29.759], [-9.741, -2.408, 29.759], [-6.657, 2.094, 29.759], [-2.444, 3.894, 29.759], [-10.871, 0.293, 29.759]]}, "structure_relaxed_by_DFT": {"cell_angstrom": [[-2.259, 5.402, 0.0], [-12.641, -5.402, 0.0], [0.0, 0.0, 35.259]], "elements": ["O", "O", "Bi", "Bi", "O", "O", "Bi", "Bi", "O", "O", "O", "O", "Bi", "Bi", "O", "O", "Bi", "Bi", "O", "O", "O", "O", "Bi", "Bi", "O", "O", "Bi", "Bi", "O", "O", "O", "O", "Bi", "Bi", "O", "O", "Bi", "Bi", "O", "O", "O", "O", "Bi", "Bi", "O", "O", "Bi", "Bi", "O", "O", "O", "O", "Bi", "Bi", "O", "O", "Bi", "Bi", "O", "O", "O", "O", "Bi", "Bi", "O", "O", "Bi", "Bi", "O", "O", "O", "O", "Bi", "Bi", "O", "O", "Bi", "Bi", "O", "O", "Cu", "Cu", "Cu", "Cu", "Cu", "Cu", "Au", "Au", "Au", "Au", "Au", "Au", "Cu", "Cu", "Cu", "Cu", "Cu", "Cu", "Au", "Au", "Au", "Au", "Au", "Au", "Cu", "Cu", "Cu", "Cu", "Cu", "Cu", "Au", "Au", "Au", "Au", "Au", "Au", "Cu", "Cu", "Cu", "Cu", "Cu", "Cu", "Au", "Au", "Au", "Au", "Au", "Au"], "positions_angstrom": [[-3.211, 4.052, 5.5], [-8.402, -1.35, 5.5], [-2.568, -0.028, 5.571], [-10.019, -0.028, 5.571], [-1.508, 1.498, 6.56], [-8.958, 1.498, 6.56], [-6.741, 2.473, 6.684], [-11.932, -2.929, 6.684], [-4.314, 1.366, 6.834], [-9.505, -4.035, 6.834], [-3.136, -1.137, 7.316], [-10.586, -1.137, 7.316], [-2.823, 3.065, 7.325], [-8.014, -2.336, 7.325], [-5.839, -1.447, 7.411], [-13.289, -1.447, 7.411], [-4.737, 0.155, 8.508], [-12.188, 0.155, 8.508], [-6.564, 1.534, 8.543], [-11.755, -3.868, 8.543], [-2.799, 1.45, 9.518], [-10.25, 1.45, 9.518], [-1.083, 0.109, 9.622], [-8.533, 0.109, 9.622], [-4.46, 3.967, 10.712], [-9.65, -1.435, 10.712], [-6.643, 2.938, 10.757], [-11.834, -2.463, 10.757], [-6.852, -1.268, 10.879], [-14.303, -1.268, 10.879], [-0.595, 1.24, 11.366], [-8.046, 1.24, 11.366], [-3.114, 2.457, 11.454], [-8.305, -2.944, 11.454], [-5.283, 1.427, 11.466], [-10.474, -3.975, 11.466], [-6.388, -0.121, 12.61], [-13.838, -0.121, 12.61], [-4.65, -1.495, 12.72], [-12.1, -1.495, 12.72], [-3.212, 3.894, 13.644], [-8.387, -1.513, 13.584], [-2.68, -0.118, 13.734], [-10.125, -0.143, 13.681], [-1.576, 1.419, 14.867], [-9.005, 1.406, 14.824], [-6.841, 2.487, 14.869], [-12.055, -2.948, 14.839], [-4.35, 1.249, 14.993], [-11.8, 1.225, 14.922], [-3.152, -1.247, 15.472], [-10.603, -1.272, 15.419], [-2.916, 2.941, 15.574], [-8.116, -2.498, 15.522], [-5.95, -1.409, 15.576], [-13.408, -1.43, 15.541], [-4.848, 0.122, 16.732], [-12.3, 0.114, 16.673], [-6.543, 1.558, 16.858], [-11.744, -3.908, 16.79], [-2.865, 1.424, 17.876], [-10.309, 1.419, 17.679], [-1.1, 0.066, 17.896], [-8.52, 0.073, 17.645], [-4.421, 3.932, 19.074], [-9.574, -1.516, 18.76], [-6.649, 2.952, 19.043], [-11.718, -2.4, 18.917], [-6.881, -1.22, 18.844], [-14.315, -1.334, 19.024], [-0.518, 1.26, 19.538], [-8.101, 1.249, 19.365], [-3.074, 2.399, 19.756], [-8.222, -3.01, 19.567], [-5.297, 1.384, 19.709], [-10.362, -3.979, 19.535], [-6.543, -0.082, 20.654], [-13.699, -0.052, 20.654], [-5.192, -1.81, 21.011], [-11.919, -1.392, 20.834], [-7.195, 0.366, 23.21], [-2.851, 2.116, 23.083], [-11.308, -1.546, 22.713], [-5.791, -2.479, 22.826], [-1.761, -0.588, 23.125], [-10.19, -4.108, 23.138], [-8.592, -1.927, 23.074], [-4.348, -0.07, 23.19], [-12.864, -3.729, 23.196], [-9.811, 0.788, 23.097], [-5.442, 2.566, 23.169], [-14.014, -1.066, 23.316], [-9.026, -0.49, 25.276], [-4.898, 1.256, 25.354], [-13.274, -2.353, 25.392], [-7.977, -3.23, 25.312], [-3.712, -1.417, 25.329], [-12.119, -4.964, 25.372], [-6.373, -1.01, 25.223], [-2.16, 0.838, 25.302], [-10.597, -2.679, 25.23], [-7.532, 1.804, 25.27], [-3.296, 3.532, 25.311], [-11.722, -0.096, 25.21], [-6.529, 0.568, 27.462], [-2.315, 2.368, 27.462], [-10.743, -1.233, 27.462], [-5.399, -2.133, 27.462], [-1.186, -0.332, 27.462], [-9.613, -3.934, 27.462], [-8.071, -1.683, 27.463], [-3.857, 0.118, 27.463], [-12.285, -3.483, 27.463], [-9.201, 1.018, 27.463], [-4.987, 2.818, 27.463], [-13.414, -0.783, 27.463], [-8.187, -0.141, 29.678], [-3.973, 1.66, 29.678], [-12.4, -1.941, 29.678], [-7.057, -2.841, 29.678], [-2.843, -1.041, 29.678], [-11.271, -4.642, 29.678], [-5.515, -0.591, 29.679], [-1.301, 1.21, 29.679], [-9.729, -2.391, 29.679], [-6.645, 2.11, 29.679], [-2.431, 3.911, 29.679], [-10.858, 0.31, 29.679]]}, "notes_on_the_results": {"warnings": ["The ceramic's top, from which the height is taken, is at its highest O, and 0.24 Å above the bare face's. Of the atoms in its outer 1 Å, 1 of 2 O has risen by 0.24 Å. The rest have kept their heights within 0.1 Å."]}, "run_times": ["search of a film's placings with PET-MAD (128 atoms): 121 s on 16 vCPUs (AMD EPYC).", "r²SCAN+rVV10 relaxation of a slab, 5 runs (48 to 128 atoms): 78 to 413 s each on 16 vCPUs (AMD EPYC).", "r²SCAN+rVV10 levels of a slab (128 atoms): 167 s on 16 vCPUs (Intel Xeon)."]}